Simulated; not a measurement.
{"formula": "CaMo2Si2C", "space_group": "P4/mmm", "property": "optical response and colour of a metal", "method": {"name": "r²SCAN", "program": "dft", "known_error": "In our tests on 21 metals, its reflectance near 633 nm missed the measured one by 4 percentage points in the median, but by 19 to 28 in copper, TiN and AuAl₂, and in an earlier test by 38 in VN."}, "notes": ["The spectrum is that of independent particles, without local fields or spin–orbit coupling. The free electrons' damping isn't calculated, but taken as 0.1 eV. The transitions between bands are smeared by 0.1 eV, and their lifetimes, which would smooth peaks and dips, are left out.", "A reflectance is a flat surface's at normal incidence, and the colour is that of its mirror reflection in daylight. They and ε are means over polarisations. The film is free-standing and has that mean ε, and the sunlight is AM1.5G. The sphere is far smaller than the wavelength, and a value for a range is a mean over photon energy. The dip is the lowest clear local minimum from 390 to 750 nm, and its place is only rough.", "The lowest plasmon is taken as the first energy at which ε₁ rises through zero with an ε₂ under 2, or under 5 if that zero is sharp. The strongest peak of energy loss can lie far higher. Over 8 eV ε₁ often grazes zero, so the plasmon can be many eV wide, and another zero could have counted. Its energy hasn't been tested against measurement."], "structure": {"cell": {"a": 4.189, "c": 5.427}, "sites": [["Ca", "1a", 0, 0, 0], ["Mo", "2e", 0, 0.5, 0.5], ["Si", "2h", 0.5, 0.5, 0.2209], ["C", "1b", 0, 0, 0.5]], "relaxed_in": "r²SCAN", "starting_structure": "a calculated one from the Alexandria database"}, "values": {"unscreened_plasma_energy_of_free_electrons_eV": 3.67, "least_unscreened_plasma_energy_over_polarisations_eV": 2.65, "polarisation_of_plasmon_and_onset": "across c", "lowest_plasmon_eV": 18.56, "interband_onset_eV": null, "reflectance_percent": {"450 nm": 45, "550 nm": 55, "633 nm": 59, "650 nm": 58}, "permittivity_at_633_nm": {"ε1": -0.83, "ε2": 27}, "dip_in_reflectance": {"wavelength_nm": 400, "reflectance_percent": 42}, "interband_ε2": {"0.5 eV": 18, "0.75 eV": 22, "1 eV": 30, "1.25 eV": 27, "1.5 eV": 26, "2 eV": 25, "3 eV": 11, "5 eV": 9.2}, "plasmonic_quality_−ε1/ε2_at_633_nm": 0.03, "colour_CIELAB": {"L*": 79, "a*": 1, "b*": 9, "C*": 9}, "sunlight_absorbed_by_an_opaque_piece_percent": 46, "daylight_through_a_10_nm_film_percent": 23, "width_of_hyperbolic_range_eV": 0.0, "absorption_of_a_small_sphere_in_water_um2_per_um3": {"400 to 700 nm": 15, "700 to 1350 nm": 4.2}, "mean_interband_ε2_from_800_to_2500_nm": 25}, "ground_state": {"method": "r²SCAN", "program": "dft", "energy_above_hull_meV_per_atom": 69, "magnetic_order": "none"}, "notes_on_the_results": {"notes": ["The free electrons' plasma energy is 3.67 eV (4.1 across c and 2.7 along c). The plasmon is given for light polarised across c, where the crystal conducts best. That polarisation's ε₁ first rises through zero at 0.69 eV, but with an ε₂ of 31 that is too damped to count as a plasmon. The lowest zero that is sharp, or has little loss, is the plasmon at 18.56 eV.", "Up to 8 eV, the mean ε₂ of the transitions between bands has local peaks of 30 at 1.0 eV and 15 at 3.4 eV. For light polarised across c, the ε₂ of the transitions between bands is already over 1 at 0.3 eV, the lowest energy that is looked at, so no onset is given. A clear window, in which it stays under 1 just above the plasmon, is looked for only where the plasmon lies under 5 eV.", "At 633 nm, by axis, ε is −4.4 + 29i across c and 6.4 + 22i along c. Depending on the polarisation, it reflects 62% across c and 52% along c, a contrast of 11 points by the unrounded values.", "The absorption of a small sphere of it in water has no strong, clear peak between 0.5 and 5 eV, but rises to 54 μm² per μm³ by 5 eV. The sphere's plasmon needs ε₁ near −3.5 and a small ε₂.", "From 1.87 eV to 3.07 eV, ε₁ is negative for one polarisation and positive for another, and that is the widest of several such stretches. But to count as hyperbolic it has to be larger in size than ε₂ in both, and no such range is 0.05 eV wide. Within that stretch it comes nearest at 2.02 eV, where ε is −5.8 + 26i across c and 4.8 + 22i along c."]}, "run_times": {"this_property": ["r²SCAN single point with independent-particle optics (6 atoms, 640 k-points, 320-point k-mesh for the optics, 71 bands, k·p interpolation between the k-points): 24 s on 4 vCPUs (AMD EPYC)."]}}